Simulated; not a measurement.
{"formula": "K4Y3UTe8", "space_group": "R-3m", "property": "effective masses", "method": {"name": "r²SCAN+rVV10 without spin–orbit coupling or phonons, as the bare bands' conductivity masses, averaged over each edge's carriers at 300 K", "program": "The DFT code and BoltzTraP2 26.3.1", "known_error": "We have no test on magnets or on bands as narrow as its holes', whose masses depend strongly on the functional, and whose real carriers often hop as small polarons."}, "notes": ["A carrier's mass is the harmonic mean over directions.", "The distance to the next band is the least at one k-point, among the states within 0.1 eV of the edge.", "A density-of-states mass is that of one band with both spins which would hold as many carriers.", "The moments are held in their order, which a real crystal may have lost at 300 K. Another order, even of nearly the same energy, can halve or double a heavy mass.", "Values are capped at 50 mₑ. A heavier mass is only rough, and the interpolation's noise can make it far too light.", "The calculated cell is nearly 4 copies of a smaller one. That folds the bands, so the next band can be the same one, brought from another wavevector.", "In reality an actinide's 5f bands are much changed by spin–orbit coupling and by correlation, which are left out, so the figures for any edge that is made of them are only a rough guide.", "The remaining notes are on the crystal's structure and ground state.", "A partly filled 5f shell has several states in r²SCAN, and a calculation can end in one that is up to 0.1 eV per atom above the lowest, with another gap and another ranking of the magnetic orders.", "The ground state's moments on uranium are the spins alone, without the orbital moments that spin–orbit coupling brings. The real moments on uranium, and their order, may be quite different, or they may vanish.", "The ground state's two gaps alone don't show whether spin–orbit coupling has inverted the bands.", "With spin–orbit coupling a gap in r²SCAN+rVV10 is usually too narrow, unless the bands are inverted, so it needn't be nearer the real one than the gap without.", "r²SCAN+rVV10 can choose the wrong magnetic order, or give one to a crystal that really has none."], "caution": "Some of these results are doubtful; see the notes after them.", "structure": {"cell": {"a": 8.997, "c": 24.31}, "sites": [["K", "3a", 0, 0, 0], ["K", "9e", 0.5, 0, 0], ["Y", "9d", 0.5, 0, 0.5], ["U", "3b", 0, 0, 0.5], ["Te", "6c", 0, 0, 0.237], ["Te", "18h", 0.1635, 0.8365, 0.0953]], "relaxed_in": "r²SCAN+rVV10", "starting_structure": "a calculated one from the Alexandria database"}, "values": {"electron_mass_mₑ": 0.51, "electron_masses_by_direction_mₑ": {"in the ab plane": 0.43, "along c": 0.77}, "electron_density_of_states_mass_mₑ": 0.82, "effective_density_of_conduction_states_at_300_K_per_cm3": 1.9e+19, "distance_to_the_next_conduction_band_of_its_spin_eV": 0.0, "distance_to_the_conduction_bottom_of_the_other_spin_eV": 0.1, "hole_mass_mₑ": 9.5, "hole_masses_by_direction_mₑ": {"in the ab plane": 6.4, "along c": "over 50"}, "hole_density_of_states_mass_mₑ": 4.7, "effective_density_of_valence_states_at_300_K_per_cm3": 2.5e+20, "distance_to_the_next_valence_band_of_its_spin_eV": 0.0, "distance_to_the_valence_top_of_the_other_spin_eV": 1.26}, "ground_state": {"method": "r²SCAN+rVV10", "program": "dft", "energy_above_hull_meV_per_atom": 2, "magnetic_order": "ferromagnetic", "kind_of_order_is_decided_in_this_method": false}, "notes_on_the_results": {"notes": ["Spin–orbit coupling, which is left out, takes much of r²SCAN+rVV10's gap, so the real masses may be far from these, and even several times lighter.", "Three bands of one spin meet at the conduction bottom, to within 5 meV.", "Holes: 6.44 mₑ in the ab plane and 190 along c, with a harmonic mean of 9.49. Their density-of-states mass, that of one band with both spins which would hold as many carriers as all their valleys do, is 4.67 mₑ. At the edge's own wavevector, the next band of its spin lies 0.05 eV lower. Among the states within 0.1 eV of the edge, that vertical distance falls to zero. The other spin's edge lies about 1.26 eV lower.", "The gap of these bands, 0.39 eV, is well under HSE06's, 1.32, so their edges may be other states than the real ones, or have other shapes.", "The remaining notes are on the crystal's structure and ground state.", "The magnetic order is undecided, since the lowest states are too close to rank with confidence. The spins lie 9.0 Å or more apart and hardly couple, so they would be paramagnetic at all but the lowest temperatures.", "In r²SCAN+rVV10, a gap as narrow as this crystal's is often half the real one, or less."]}, "run_times": {"this_property": ["r²SCAN+rVV10 single point with band energies, 6 runs (16 atoms, 98 k-points, spin-polarised): from 98 s (bands at 213 k-points) to 20 min (bands at 320 k-points) on 16 vCPUs, summing to 48 min.", "BoltzTraP2, band interpolation and Boltzmann transport (16 atoms, 9 bands, 514 irreducible k-points): 11 s on 4 vCPUs (AMD EPYC).", "Together these used 13 vCPU-hours."]}}